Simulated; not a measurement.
{"property": "adsorption energy", "adsorbate": "Si(OMe)4", "adsorbate_name": "tetramethoxysilane", "adsorbate_formula": "C4H12O4Si", "surface": "bare Cu(111)", "series": ["Adsorption of the methoxysilanes on bare Cu(111), changing the number of methoxy groups", "Adsorption of the compounds SiX4 on bare Cu(111), changing the ligands", "Adsorption of the compounds M(OMe)4 on bare Cu(111), changing the central atom M", "Adsorption of Si(OMe)4 on the metals, nitrides and oxides that meet in selective deposition, changing the surface"], "definition": "The energy of the slab with one adsorbate, less those of the relaxed clean slab and the free adsorbate, so that a negative one means binding. It has no zero-point, thermal or spin–orbit term.", "method": "Plane-wave PAW DFT, with a dipole correction and Gaussian smearing of 0.2 eV, extrapolated to none. r²SCAN+rVV10 relaxed the slabs at a cutoff of 570 eV with a shifted 2×2 mesh, and their energies are single points with a shifted 4×4 mesh. rev-vdW-DF2 and vdW-DF2 each relaxed the lowest structure and its references again, with no search of its own (so a looser form may be lower in it) and with the slab scaled to its own lattice, at 510 eV (570 for vdW-DF2). The free adsorbate is in a box, at Γ with 0.01 eV of smearing, relaxed from a conformer that the learned potential OrbMol chose. The DFT code's cutoffs are the middle of a smooth edge, and its single points have its search for lower electronic states. The slab's runs have no spin.", "slab": "The slab was cut from the bulk crystal, with 4 atomic layers. The lowest 2 are held at the bulk's places. Its cell has 64 Cu, and one adsorbate on one side, which is 1.14 per nm².", "search": "The learned potential PET-MAD with D3 and another learned potential proposed poses from 240 starts and 48 further moves. DFT took a few steps in 10 trials, and went on to relax 4. The search was for the whole molecule, and didn't look for its reactions, whose products may lie much lower. Starts were put in contact, so a barrier may lie between the gas and a structure here.", "known_errors": "Against 16 measured energies of NH₃ and small organic molecules on Cu, Ag, Au and Pt, r²SCAN+rVV10 failed our check. It missed them by 0.22 eV on average (31% of their mean), always binding too strongly, and changes between like cases by 0.22 eV (42%). The other methods' errors in the energies were 11% in rev-vdW-DF2, 34% in vdW-DF2 and 55% in RPBE (4 cases). None of those adsorbates had Si. Against the RPA on its own structures, on Cu, Ru, Mo and TiN, r²SCAN+rVV10 bound molecules more strongly by 0.42 eV on average (44%, in 38 cases), and atoms and radicals by 0.45 eV (12%, in 17). rev-vdW-DF2 did so by 21% and 13%. In 70 random cases, two searches that were at least as thorough as this one differed by over 0.05 eV in five (by up to 1.2 eV, or about 50%), and in a sixth only one of them found a minimum with the molecule whole. So a lower structure is missed in a few per cent or more. In 25 cases, 1.3 to 2 times the area moved the energy by 0.02 eV on average (1%), and 0.19 at most. On ten metallic faces two more held layers moved CO's and O's energies by 0.06 eV on average (2%), and by 0.13 at most.", "adsorption_energy_eV": {"r²SCAN+rVV10": -1.05, "rev-vdW-DF2": -0.73, "vdW-DF2": -0.58}, "agreement": "The 3 functionals agree on the sign. They span 0.47 eV, or 45% of r²SCAN+rVV10's value.", "log10_of_the_desorption_rate_per_s": {"about": "Only an estimate, which takes the binding energy for the barrier. Its prefactor of 1e16 per second is assumed, and could be off by two or three powers of ten. Each 0.1 eV of error in the energy is about another, and r²SCAN+rVV10 mostly binds too strongly, so the true rate is probably higher, and may lie outside the range. A reaction may come first.", "150 °C": {"r²SCAN+rVV10": 3, "range_over_the_functionals": [3, 9]}, "300 °C": {"r²SCAN+rVV10": 7, "range_over_the_functionals": [7, 11]}}, "in_r²SCAN+rVV10": {"geometry": {"about": "A bond here is a distance within 0.4 Å of the sum of two covalent radii, or 0.3 Å with H.", "binding": "2 of its O are each bonded to 1 Cu of the surface.", "bonds_to_the_surface": {"adsorbate O (which had bonds to 1 C and 1 Si) to surface Cu": {"ang": [2.25, 2.26], "bond_index_ICOBI": [0.08, 0.08]}}, "height_of_its_lowest_O_over_the_outermost_Cu_ang": 2.33, "its_most_changed_bonds_free_and_adsorbed_ang": {"C–O": [[1.422, 1.444], [1.422, 1.443], [1.422, 1.431], [1.422, 1.431]], "Si–O": [[1.623, 1.643], [1.623, 1.643], [1.623, 1.615], [1.623, 1.615]]}, "largest_move_in_the_slab_but_for_H_ang": {"Cu": 0.08}, "shortest_distance_to_its_periodic_images_ang": 3.8}, "parts_of_the_energy_eV": {"straining_the_slab": 0.05, "straining_the_adsorbate": 0.16, "between_its_periodic_images_without_the_slab": -0.01, "joining_the_two_in_those_shapes": -1.25}, "rVV10's_term_within_the_whole_eV": -0.66, "bader_charges_e": {"net_on_the_adsorbate's_atoms": -0.06, "at_its_closest_bonds_before_and_after": {"adsorbate O (which had bonds to 1 C and 1 Si)": [-1.42, -1.41], "surface Cu": [-0.03, 0.13]}}, "dipole_of_the_free_adsorbate_debye": 0.0, "work_function_clean_and_covered_eV": [4.93, 3.93], "d_band_centre_of_the_clean_site_from_the_fermi_level_eV": {"Cu": -2.61}, "other_relaxed_structures": [{"binding": "1 of its O is bonded to 1 Cu of the surface.", "closest_bonds": ["adsorbate O (which had bonds to 1 C and 1 Si) to surface Cu, 2.37 Å"], "energy_from_the_same_zero_eV": -0.96}, {"binding": "2 of its O are each bonded to 1 Cu of the surface.", "closest_bonds": ["adsorbate O (which had bonds to 1 C and 1 Si) to surface Cu, 2.30 Å", "adsorbate O (which had bonds to 1 C and 1 Si) to surface Cu, 2.36 Å"], "energy_from_the_same_zero_eV": -0.95}], "structure": {"about": "In Å, from the slab's nearest atom, with z along the outward normal.", "cell_ang": [[10.07, 0.0, 0.0], [-5.035, 8.721, 0.0], [0.0, 0.0, 27.0]], "adsorbate": ["Si 0.63 -1.11 3.27", "C 2.90 0.17 3.69", "O 1.75 -0.47 4.24", "H 3.50 0.55 4.52", "H 3.50 -0.54 3.11", "H 2.62 1.00 3.04", "C -1.65 -2.37 3.70", "O -0.49 -1.74 4.24", "H -2.24 -2.77 4.53", "H -2.26 -1.66 3.13", "H -1.38 -3.19 3.02", "C 1.89 -3.38 2.88", "O 1.27 -2.23 2.26", "H 1.30 -4.27 2.63", "H 1.94 -3.25 3.96", "H 2.89 -3.49 2.47", "C -0.64 1.16 2.88", "O -0.02 0.02 2.25", "H -1.65 1.26 2.47", "H -0.69 1.04 3.96", "H -0.07 2.06 2.62"], "nearest_atoms_of_the_slab": ["Cu 0.00 0.00 0.00", "Cu 1.27 -2.20 0.00", "Cu 2.53 -4.39 -0.11", "Cu -1.26 2.19 -0.11", "Cu -2.54 -0.02 -0.10", "Cu 3.80 -2.19 -0.10", "Cu -0.01 -4.39 -0.10", "Cu 1.27 2.19 -0.10", "Cu -1.28 -2.21 -0.10", "Cu 2.54 0.00 -0.10", "Cu -3.77 2.17 -0.09", "Cu 5.04 -4.37 -0.08", "Cu -2.52 -4.37 -0.07", "Cu 3.78 2.17 -0.07", "Cu 5.04 -0.01 -0.07", "Cu -3.78 -2.19 -0.07"]}}, "as_the_other_functionals_relaxed_it": {"rev-vdW-DF2": {"lattice_longer_by_percent": 1.3, "bond_from_its_O_to_Cu_ang": 2.36}, "vdW-DF2": {"lattice_longer_by_percent": 5.4, "binding": "Its O is near enough to the surface's Cu for a long or partial bond.", "distance_from_its_O_to_Cu_ang": 2.66}}, "orbital_levels_from_the_vacuum_eV": {"about": "An empty level within 1.2 eV of the vacuum is left out.", "r²SCAN+rVV10": {"free_adsorbate": {"highest_filled": -6.87}}}, "runs_below": "They are those on the slab with its adsorbate, and any that ran out of memory. The references' had like inputs, and are left out with their warnings. The first steps were stopped after six on purpose, which the DFT code can call a failure.", "run_times": ["relaxations with a learned potential, and not DFT (85 atoms): 48 s on one shared H100.", "search for poses with the learned potential PET-MAD-S 1.6.0 and D3 (85 atoms): 1,386 s on 16 vCPUs (AMD EPYC).", "r²SCAN+rVV10 first steps from several poses in the DFT code, 3 runs (85 atoms): 645 to 910 s each on 8 vCPUs (AMD EPYC).", "r²SCAN+rVV10 relaxation, 4 runs (85 atoms): 93 to 977 s each on 8 vCPUs (AMD EPYC, Intel Xeon).", "r²SCAN+rVV10 single point, 3 runs (85 atoms): 210 to 652 s each on 16 vCPUs (AMD EPYC).", "rev-vdW-DF2 relaxation (85 atoms): 612 s on 8 vCPUs (AMD EPYC).", "rev-vdW-DF2 single point (85 atoms): 107 s on 16 vCPUs (AMD EPYC).", "vdW-DF2 relaxation (85 atoms): 595 s on 8 vCPUs (AMD EPYC).", "vdW-DF2 single point (85 atoms): 157 s on 16 vCPUs (AMD EPYC)."]}